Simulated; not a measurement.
{"formula": "Ba2PtHfO6", "space_group": "Fm-3m", "property": "Bader charges", "method": {"name": "r²SCAN, with Bader's analysis of the density", "program": "our DFT code", "known_error": "In our tests on over 100 crystals, our DFT code's and VASP's mean charges of an element differed by 0.01 e in the median, and by about 0.3 e at most, in perchlorates, where our DFT code's match a calculation with all the electrons."}, "notes": ["A Bader charge is not an oxidation state: in a salt it's usually smaller, and in an alloy it also counts how the atoms share the space.", "Our own script averages the atoms' charges, and gives any maximum of the density on a bond between two like atoms of a non-metal or metalloid to those atoms.", "The values leave out spin–orbit coupling.", "The remaining notes are on the crystal's structure and ground state.", "In our tests on compounds of Rh, Ir, Pd, Pt or Au with oxygen or a halogen, the gap in r²SCAN was typically 30 to 50% narrower than HSE06's, which may itself be too wide.", "With spin–orbit coupling a gap in r²SCAN is usually too narrow, so it needn't be nearer the real one than the gap without."], "values": {"mean_charges_e": {"Ba": 1.58, "Pt": 1.65, "Hf": 2.64, "O": -1.24}, "mean_basin_volumes_Å3": {"Ba": 21.2, "Pt": 12.0, "Hf": 9.7, "O": 12.2}}, "structure": {"cell": {"a": 8.187}, "sites": [["Ba", "8c", 0.25, 0.25, 0.25], ["Pt", "4a", 0, 0, 0], ["Hf", "4b", 0.5, 0.5, 0.5], ["O", "24e", 0.2474, 0, 0]], "relaxed_in": "r²SCAN", "starting_structure": "a calculated one from the Alexandria database"}, "ground_state": {"method": "r²SCAN", "program": "our DFT code", "energy_above_hull_meV_per_atom": 0, "magnetic_order": "none"}, "run_times": {"this_property": ["Our DFT code, r²SCAN single point with Bader charges (10 atoms, 7×7×7 k-mesh): 7 s on 4 vCPUs (AMD EPYC)."]}}